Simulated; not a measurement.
{"formula": "LaAuInGa2", "space_group": "Imm2", "property": "electric field gradients and quadrupole couplings", "method": {"name": "r²SCAN", "program": "dft", "known_error": "These runs use's own PAW data, which differ from the ground state's."}, "notes": ["The gradients are for atoms at rest. Vzz is the tensor's principal value of largest size. A coupling is the size of eQVzz/h, for the isotope's tabulated quadrupole moment Q (Stone, IAEA, INDC(NDS)-0833, 2021). A site's number counts its element's sites in the structure's order.", "Spin–orbit coupling is left out, which can move the gradients at and beside Au and In. In our tests it moved some heavy elements' by next to nothing, and Bi's in Bi₂Se₃ by over half."], "caution": "Some of these results are doubtful; see the notes after them.", "values": {"sites": {"La": {"Vzz_1e21_V_per_m2": 7.21, "asymmetry": 0.23, "isotope": "139La", "quadrupole_coupling_size_MHz": 35.9, "highest_NQR_line_MHz": 7.66}, "Au": {"Vzz_1e21_V_per_m2": -4.99, "asymmetry": 0.45, "Vzz_axis": "along c (towards a neighbouring Ga)", "isotope": "197Au", "quadrupole_coupling_size_MHz": 66.0, "highest_NQR_line_MHz": 34.1}, "In": {"Vzz_1e21_V_per_m2": -10.9, "asymmetry": 0.85, "isotope": "115In", "quadrupole_coupling_size_MHz": 204, "highest_NQR_line_MHz": 31.9}, "Ga1": {"Vzz_1e21_V_per_m2": 3.05, "asymmetry": 0.87, "isotope": "69Ga", "quadrupole_coupling_size_MHz": 12.6, "highest_NQR_line_MHz": 7.05}, "Ga2": {"Vzz_1e21_V_per_m2": 6.48, "asymmetry": 0.74, "isotope": "69Ga", "quadrupole_coupling_size_MHz": 26.8, "highest_NQR_line_MHz": 14.6}}}, "structure": {"cell": {"a": 4.38, "b": 4.491, "c": 11.256}, "sites": [["La", "2a", 0, 0, 0], ["Au", "2a", 0, 0, 0.37], ["In", "2b", 0, 0.5, 0.2371], ["Ga", "2a", 0, 0, 0.5909], ["Ga", "2b", 0, 0.5, 0.7369]], "relaxed_in": "r²SCAN", "starting_structure": "a calculated one from the Alexandria database"}, "ground_state": {"method": "r²SCAN", "program": "dft", "energy_above_hull_meV_per_atom": 12, "magnetic_order": "none"}, "notes_on_the_results": {"notes": ["At Au, a coarser mesh of k-points changes the gradient by 5%.", "By Löwdin's projections in the DFT code, Au's d orbitals hold 9.55 electrons, and dxy + dx²−y² − (dxz + dyz)/2 − dz² is +0.01, with z along the axis of Vzz. These counts move charge from anions to cations, so they compare only between sites with like neighbours, and to about 0.03 electron. A positive imbalance makes Vzz more positive, but uneven p orbitals, which aren't counted, often outweigh it.", "The gradient at Au is less sure than the known error says. Those of linear gold(I) were 11 to 38% too small, and those of square-planar gold(III) up to 1.9 mm/s off, most of all where the measured one is near zero.", "At La, In, Ga1 and Ga2, a coarser mesh of k-points may change the gradient by up to a quarter, or by 0.04 × 10²¹ V/m² where it is small.", "Where the asymmetry is near 1, Vzz's sign and axis say little."]}, "run_times": {"this_property": ["r²SCAN single point with electric field gradients (5 atoms, 3,600 k-points): 86 s on 4 vCPUs (Intel Xeon).", "r²SCAN single point with electric field gradients on a coarser k-mesh as a check (5 atoms, 1,600 k-points): 65 s on 4 vCPUs (Intel Xeon).", "r²SCAN single point (5 atoms, 864 k-points): 38 s on 4 vCPUs (AMD EPYC).", "Together these used 13 vCPU-minutes."]}}